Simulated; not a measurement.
{"formula": "ScI3", "space_group": "R-3", "property": "point defect", "of": {"defect": "Al on Sc's site"}, "method": {"name": "r²SCAN+rVV10 supercell at one k-point, searched from several starting structures in PBEsol, corrected for its size, and set against HSE06's band edges", "program": "VASP 6.6.1, with our DFT code for the band edges and the permittivity, and pydefect 0.10.1 for the correction", "known_error": "This sort of defect wasn't checked systematically, but donors' levels deeper than 0.1 eV were 0.4 eV from measured ones on average, and anion vacancies' 0.6 eV, and localised holes were up to 0.8 eV too deep; formation energies were 0.5 eV off for Schottky and Frenkel pairs, nearly all in halides, and a like calculation of neutral oxygen vacancies was 0.8 eV off."}, "notes": ["Charges from +2 to −2 were calculated, in a supercell of 48 atoms whose images lie 12.9 Å apart. There, at one mean-value k-point, away from Γ, VASP relaxed 15 defect structures with PBEsol, and then, with r²SCAN+rVV10, the best at each charge that the defect held. A relaxation stops, often at its first step in the second functional, once it is predicted to gain under 4 meV more in the first or 8 meV in the second, and that gain is counted. One that runs out of steps may have up to 50 meV left. The size correction (after Kumagai and Oba) uses a static permittivity of 5.0 to 10.1 by axis.", "I₂ is taken as no richer than at 1000 K and 1 bar, and all else is at 0 K.", "The remaining notes are on the crystal's structure and ground state.", "The gap of a halide in r²SCAN+rVV10 is typically 25 to 35% too narrow, by our tests.", "With spin–orbit coupling a gap in r²SCAN+rVV10 is usually too narrow, so it needn't be nearer the real one than the gap without."], "values": {"host_band_gap_eV": 3.04, "stable_charges": [1, 0, -1], "transition_levels": [{"charges": "+1/0", "above_valence_band_eV": 0.16, "below_conduction_band_eV": 2.88, "kind": "hole localised at the defect"}, {"charges": "0/-1", "above_valence_band_eV": 2.67, "below_conduction_band_eV": 0.37}], "formation_energy_with_fermi_level_at_valence_band_top_eV": {"+1": 0.3, "0": 0.47, "-1": 3.14, "-2": 7.05}, "formation_energy_with_fermi_level_in_mid_gap_eV": 0.47, "growth_for_these_energies": {"favours_the_defect": "most", "chemical_potentials_from_elements_at_0_K_eV": {"Al": 0.0, "Sc": -2.57}, "in_equilibrium_with": ["elemental Al", "I₂ gas at 1000 K and 1 bar"]}, "unpaired_electrons": {"+1": 1, "0": 0, "-1": 1}, "capture_of_a_carrier": {"charge_before": -1, "captures": "hole", "zero_phonon_line_eV": 2.67, "relaxation_energy_eV": 0.19, "mean_phonon_energy_meV": 19, "huang_rhys_factor": 10.3, "classical_barrier_to_nonradiative_capture_eV": 7.88, "emission_peak_if_radiative_eV": 2.48, "emission_width_at_300_K_eV": 0.24}}, "structure": {"cell": {"a": 7.173, "c": 20.402}, "sites": [["Sc", "6c", 0, 0, 0.1664], ["I", "18f", 0.0007, 0.3459, 0.4182]], "relaxed_in": "r²SCAN+rVV10", "starting_structure": "a calculated one from the Materials Cloud three-dimensional crystals database, as copied in the data set Massive Atomic Diversity"}, "ground_state": {"method": "r²SCAN+rVV10", "program": "our DFT code", "energy_above_hull_meV_per_atom": 0, "magnetic_order": "none"}, "notes_on_the_results": {"notes": ["Aligned by the mean electrostatic potential, HSE06's valence-band top lies 0.31 eV below r²SCAN+rVV10's, and its conduction-band bottom 0.40 eV above r²SCAN+rVV10's, whose gap is 2.33 eV with the supercell's settings. These values leave out spin–orbit coupling, which narrows the ground state's gap by 0.35 eV. Unless it is said below, a deep level stays put while those edges move, so its depth changes by that edge's shift.", "At the level (+1/0) the hole is localised on a pair of I that were 3.98 Å apart. Its energy is taken from the orbital that it empties, in the distorted cell with that orbital filled, since r²SCAN would spread it out, and moves with the valence-band top from r²SCAN to HSE06.", "At a charge of 0, it has 6 I at 2.77 Å, where Sc had 6 I at 2.88 Å. At a charge of −1, with one unpaired electron and 73% of the atoms' spin on three Sc and one Al, it has 6 I at 2.82 Å, where Sc had 6 I at 2.88 Å. At a charge of +1 the defect has the localised hole. It is shared by two I, which close from 3.98 to 3.39 Å and hold 43% of its orbital each.", "At a charge of −1 the defect can capture a hole from the valence-band top, which frees 2.67 eV. The atoms then move, by 2.2 amu^½ Å in mass-weighted distance, and give 0.19 eV to phonons, so the emission peaks at 2.48 eV. Of that relaxation, 0.10 eV is the correction for the cell's size, mostly for the ions' polarisation beyond it. The motion and its forces are only those within the cell. By the forces that set off that motion, the phonons' mean energy is 19 meV, and so the Huang–Rhys factor is 10. That makes the band 0.14 eV wide at half its height in the cold, and 0.24 eV at 300 K. The two states' parabolas cross 7.9 eV up, which is the classical barrier to capture without light. Any error in HSE06's gap passes into these energies. Stiff modes rule the phonons' mean energy, so the Huang–Rhys factor is a lower bound. In our tests in GaN, this method's emission peaks were 0.15 to 0.9 eV too low.", "At a charge of −2, where it isn't stable, the last carriers may be the band's own, which only so small a cell holds near the defect. The level (0/−1) lies inside r²SCAN's own conduction band, and would leave the gap if it moved with that edge to HSE06's. An electron that might trap itself beside it wasn't sought. Only the nearest neighbours are listed, so longer bonds may be left out. HSE06 often makes so wide a gap too narrow, by a few tenths of an eV or, in the widest, by over 2 eV, so levels may lie further from one edge or both than is given, and one just inside the true gap may be missed. The edges' error also passes into the formation energies of charged states, and of those with a shallow or localised carrier."]}, "run_times": {"this_property": ["Our DFT code, r²SCAN single point, 2 runs (8 atoms): 8 s (50 k-points) and 11 s (162 k-points) on 4 vCPUs (AMD EPYC).", "Our DFT code, r²SCAN single point with band energies, 3 runs (8 atoms, 50 k-points): from 12 s (bands at 19 k-points) to 16 s (bands at 41 k-points) on 4 vCPUs (AMD EPYC), summing to 41 s.", "Our DFT code, HSE06 single point with band energies (8 atoms, 50 k-points, bands at 3 k-points): 2.4 min on 16 vCPUs (Intel Xeon).", "Our DFT code, r²SCAN single point with band energies (8 atoms, 4×4×4 k-mesh, bands at 4 k-points): 8 s on 4 vCPUs (Intel Xeon).", "Our DFT code, r²SCAN DFPT Γ-point phonons, permittivity and Born charges with their ground state (8 atoms, 4×4×4 k-mesh, further k-points of its own for the field's response): 45 s on 16 vCPUs (Intel Xeon).", "pydefect, finite-size charge corrections, 19 runs: 2 to 4 s each on 4 vCPUs, summing to 58 s.", "Its runs, timed or not, include those on the perfect crystal, and any on an element, but not those behind its hull of competing phases."]}}